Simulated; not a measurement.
{"formula": "Y3Ag3TiS8", "space_group": "R-3m", "property": "band gap", "method": {"name": "HSE06, without phonons or spin–orbit coupling, but for the values that name the coupling", "program": "dft", "known_error": "In our tests on nine compounds of Cu with an early transition metal, HSE06 was usually too wide, by 0.3 eV on average, and in two such oxides of Ag it was within 0.25."}, "notes": ["Coordinates of k are in the reciprocal axes of the conventional cell."], "structure": {"cell": {"a": 7.798, "c": 18.936}, "sites": [["Ag", "9d", 0.5, 0, 0.5], ["Y", "9e", 0.5, 0, 0], ["Ti", "3a", 0, 0, 0], ["S", "6c", 0, 0, 0.2527], ["S", "18h", 0.1522, 0.8478, 0.0742]], "relaxed_in": "r²SCAN", "starting_structure": "a calculated one from the Alexandria database"}, "values": {"band_gap_eV": 1.71, "gap_type": "indirect", "valence_top_at": "zone-boundary point k = (0.5, 0, 0.5)", "conduction_bottom_at": "zone-boundary point k = (0, 0, 1.5)", "least_direct_gap_eV": 1.84, "least_direct_gap_at": "zone-boundary point k = (0, 0, 1.5)", "band_gap_with_spin_orbit_eV": 1.71}, "ground_state": {"method": "r²SCAN", "program": "dft", "energy_above_hull_meV_per_atom": 65, "band_gap_eV": 0.9, "magnetic_order": "none"}, "notes_on_the_results": {"notes": ["Spin–orbit coupling doesn't change the gap in r²SCAN on this structure, and so is taken not to change HSE06's."]}, "run_times": {"this_property": ["HSE06 single point with band energies (15 atoms, 4×4×4 k-mesh, bands at 1 k-point): 27 s on 16 vCPUs (AMD EPYC).", "r²SCAN+SOC single point with band energies (15 atoms, 4×4×4 k-mesh, with a search for the band edges over many further k-points): 14 s on 16 vCPUs (AMD EPYC).", "Together these used 11 vCPU-minutes.", "Of these, the runs added for a study of the band edges with spin–orbit coupling (methods run: r²SCAN+SOC) used 3.7 vCPU-minutes.", "A calculation may also rest on runs that weren't added for it."]}}